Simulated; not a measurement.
{"material": "amorphous Zr₅₃Y₃₃Hf₁₄ oxynitride with 24% N", "family": "amorphous high-κ oxides", "design": {"base": "Zr", "second": "Y", "second_percent": 33, "third": "Hf", "third_percent": 14, "fourth": null, "fourth_percent": 0, "nitrogen": 24}, "nominal_atomic_percent": {"Hf": 5.31, "N": 14.9, "O": 47.19, "Y": 12.51, "Zr": 20.09}, "method": "The learned potential PET-MAD-S 1.6 cooled 6 melts of about 101 atoms (starting temperature 4200 to 4500 K) at 93 to 290 K/ps, with its pressure corrected to DFT's, to 45% of their starting temperature, and then to 300 K in a few ps. r²SCAN+rVV10 then relaxed each glass's atoms and volume at 0 K. Springs kept the hot anions from pairing. So fast a quench leaves more disorder than a real glass has, and the composition may really crystallise or unmix. VASP then calculated the cells in r²SCAN+rVV10 at one k-point, without spin. A cell counts as relaxed if no force is over 0.15 eV/Å. A learned potential proposes how the ions follow a strain or a field, and directions in which it slides are pinned. That can leave one cell's modulus a fifth too high. The moduli are Voigt's averages, an upper bound. Neighbours are counted within 1.32 times the cation's usual distance to its three nearest anions, and their means are over the cations. The mean bond length averages each kind of bond's median. The formation energy is from the elements' crystals and molecules, whose runs had their own cutoff and k-meshes, with no correction. The electrons' responses are plain r²SCAN's. The spectrum is of independent electrons on a finer mesh, with the empty bands raised by HSE06's shift. Tauc's line is fitted where α is 30,000 to 200,000 per cm, and no gap is given where it ends well below the cells' lowest transitions. The index is at 633 nm, from ε∞ in a finite field, with that spectrum's dispersion.", "check_against_measurements": {"summary": "Against measurements on dense films and bulk glasses of oxides and oxynitrides, this method's mean error, and its root-mean-square error in a change, were: density 1% low and 5% (45 cases); Young's modulus 18% low and 21% (29 cases); index 1% high and 3% (34 cases); dielectric constant κ 3% low and 37% (76 cases); Tauc gap 13% low and 23% (31 cases, and 1 with no value). Over amorphous materials of all sorts, they were 1% high and 2% for 50 bond lengths, and 1% high and 13% for 53 coordination numbers. No formation energy or thermal conductivity was compared.", "properties": {"density": {"bar": "met", "least_change_taken_as_resolved": "12%"}, "Young's modulus": {"bar": "missed, with an error in a change of 21% (23% among films), against a bar of 11% and 64% for predicting no change", "least_change_taken_as_resolved": "26%"}, "refractive index": {"bar": "missed, with an error in a change of 4.1% among films, against a bar of 3.5% and 19% for predicting no change", "least_change_taken_as_resolved": "7%"}, "dielectric constant κ": {"bar": "missed, with an error in a change of 37% (45% among films), against a bar of 15% and 90% for predicting no change", "least_change_taken_as_resolved": "57%"}, "Tauc gap": {"bar": "missed, with an error in a change of 23%, against a bar of 9% and 39% for predicting no change", "least_change_taken_as_resolved": "26%"}, "mean bond length": {"bar": "missed, with an error in a change of 2.7% among films, against a bar of 2% and 22% for predicting no change", "least_change_taken_as_resolved": "4%"}, "mean coordination number": {"bar": "missed, with an error in a change of 13% (15% among films), against a bar of 10% and 69% for predicting no change", "least_change_taken_as_resolved": "17%"}}}, "known_limit": "In the comparison with measurements, five of nine films with much La or Zr had a calculated κ of 1.6 to 1.8 times the measured one, though two of LaLuO₃ had a third too little. So a rise in κ that comes from adding either may not be real.", "density_g_per_cm3": {"mean": 5.858, "standard_error": 0.058, "cells": 6}, "youngs_modulus_gpa": {"mean": 129.353, "standard_error": 3.729, "cells": 5}, "refractive_index": {"mean": 2.266, "standard_error": 0.015, "cells": 4}, "static_dielectric_constant": {"mean": 22.008, "standard_error": 1.009, "cells": 4}, "tauc_gap_ev": {"mean": 3.636, "standard_error": 0.116, "cells": 4}, "mean_coordination": {"mean": 5.965, "standard_error": 0.068, "cells": 6}, "mean_bond_length_angstrom": {"mean": 2.189, "standard_error": 0.006, "cells": 6}, "formation_energy_ev_per_atom": {"mean": -3.205, "standard_error": 0.007, "cells": 6}, "reuss_lower_bound_on_youngs_modulus_gpa": 115.87, "neighbours": {"Hf": {"N": {"number": 1.594, "median_distance_angstrom": 2.132}, "O": {"number": 4.375, "median_distance_angstrom": 2.121}}, "N": {"Hf": {"number": 0.567, "median_distance_angstrom": 2.132}, "Y": {"number": 1.0, "median_distance_angstrom": 2.372}, "Zr": {"number": 2.378, "median_distance_angstrom": 2.122}}, "O": {"Hf": {"number": 0.491, "median_distance_angstrom": 2.121}, "Y": {"number": 1.351, "median_distance_angstrom": 2.282}, "Zr": {"number": 1.705, "median_distance_angstrom": 2.135}}, "Y": {"N": {"number": 1.184, "median_distance_angstrom": 2.372}, "O": {"number": 5.066, "median_distance_angstrom": 2.282}}, "Zr": {"N": {"number": 1.769, "median_distance_angstrom": 2.122}, "O": {"number": 4.017, "median_distance_angstrom": 2.135}}}, "spectrum": {"note": "Near and below the gap it includes the defect states that so fast a quench leaves.", "photon_energy_ev": [2.6, 3.1, 3.6, 4.1, 4.6, 5.1, 5.6, 6.1, 6.6], "epsilon_2": [0.0, 0.0, 0.039, 0.358, 1.335, 2.633, 3.58, 4.311, 4.784]}, "notes_on_the_results": {"remarks": ["1 of the 6 melts showed Bragg peaks at first, and ended amorphous only when cooled again, faster.", "Cell 1 gave no elastic constants. They came out unstable, which this method's noise can cause.", "HSE06's highest filled and lowest empty levels at Γ, which may be a defect's, lie 3.63, 3.88, 3.68, 3.61 eV apart in the cells. It puts the six levels on each side of the gap 0.87 eV further apart, on average, than r²SCAN does.", "Tauc's line is fitted to the cells' mean r²SCAN spectrum of independent electrons, raised by that much, where α is 30,000 to 200,000 cm⁻¹. α first reaches 10,000 cm⁻¹ at 3.80 eV and 100,000 cm⁻¹ at 4.55 eV.", "The cells' own indices are 2.304, 2.272, 2.236, 2.252, and those cells' mean density is 5.835 g/cm³."]}, "run_times": ["melt and quench on the learned potential PET-MAD-S 1.6 (with VASP's single points, to correct its pressure), 6 runs (98 to 103 atoms): 4,940 to 7,031 s each on 4 vCPUs (Intel Xeon).", "r²SCAN+rVV10 relaxation in VASP, 6 runs (98 to 103 atoms): 273 to 927 s each on 16 vCPUs (AMD EPYC, Intel Xeon).", "r²SCAN response to a field in VASP, 4 runs (98 to 103 atoms): 1,644 to 2,558 s each on 16 vCPUs (AMD EPYC, Intel Xeon).", "r²SCAN+rVV10 force constants in VASP, 4 runs (98 to 103 atoms): 265 to 710 s each on 16 vCPUs (AMD EPYC, Intel Xeon).", "r²SCAN+rVV10 elastic constants in VASP, with no result: 838 s on 16 vCPUs (Intel Xeon).", "HSE06 levels in VASP, 4 runs (98 to 103 atoms): 182 to 406 s each on 16 vCPUs (AMD EPYC, Intel Xeon).", "r²SCAN optical spectrum in VASP, 4 runs (98 to 103 atoms): 357 to 564 s each on 16 vCPUs (AMD EPYC).", "r²SCAN+rVV10 elastic constants in VASP, 5 runs (98 to 103 atoms): 934 to 1,344 s each on 16 vCPUs (AMD EPYC, Intel Xeon)."]}